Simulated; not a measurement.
{"subject": "Diffusion of one Ru adatom at an A step (with a square microfacet) of Co(0001)", "series": ["Adatoms at an A step (with a square microfacet) of Co(0001), in which the adatom changes", "Ru adatoms at an A step (with a square microfacet) of metals' close-packed faces, in which the substrate's metal changes"], "substrate": "The cell has Co₁₀₈ and one adatom, in 7.55 × 17.90 Å at 90°, and is 24.5 Å high. It was cut from the hcp crystal (a = 2.516 Å in RPBE, and r²SCAN+rVV10's c/a of 1.626), with close-packed rows along x, and its lowest 54 atoms are held. The slab is the vicinal (1 0 -1 8) face, whose straight steps have no kinks and lie only four or five rows apart. In RPBE the slab's moments of over 0.3 μB are all parallel. The clean slab was relaxed in each semilocal method, also from one random shake, which found nothing lower by over 0.02 eV. No other reconstruction was tried, whatever the real face does.", "method": {"RPBE": "Plane-wave PAW in the DFT code, with a cutoff of 420 eV (the middle of a smooth one), 4 × 2 k-points shifted off Γ, Gaussian smearing of 0.15 eV extrapolated to zero, and a dipole correction. Spin is collinear, with a free moment. Each site and saddle is converged to 0.03 eV/Å on DFT's own forces, and each saddle's DFT curvature along its path is negative or nearly zero, unless a doubt says otherwise. Forces had an SCF tolerance of 1e-6 eV an atom, which is looser than the default. Each energy had the default, and the program's search for lower electronic states. In a magnetic slab that search keeps the order of the slab's moments.", "r²SCAN+rVV10": "Converged in the same way at its own lattice constant (-2.1%), with a cutoff of 510 eV. Its points began at RPBE's, and it had no search of its own for other sites or paths.", "search": "The learned potential PET-OMat-S v1.0.0, corrected to this case's 44 RPBE points, proposed the structures. From 16 unlike places it found 8 sites and traced 6 paths between sites, and 3 exchanges with one surface atom, of which DFT followed the lowest if it came within about 0.6 eV of the hops. Every energy here is DFT's, but which sites a saddle joins, and the stability of each point in other directions, rest on that corrected potential.", "left_out": "The energies have no zero-point or thermal part, and no spin–orbit coupling. The cell is neutral, and the surface has no defects but those named."}, "known_errors": ["Against 5 measured barriers along steps, r²SCAN+rVV10's median error is 35% (0.27 eV), and against 10 measured Ehrlich–Schwoebel barriers it is 0.15 eV (120% of their mean size), with 0.68 eV the worst. PBEsol's are 39% and 136%, and RPBE's 30% and 98%. Always guessing the median measured value would err by 18% and 0.05 eV (44%), so both miss our marks. It was noticed afterwards that one measured descent probably counts from a trap at the step's brink. Counted so, r²SCAN+rVV10's median error falls to 0.10 eV (85%), which still misses. Real steps have kinks, at which descent can be easier. On flat faces, mostly of metals, r²SCAN+rVV10's barriers have a median error of 26% against 87 measurements, which misses our mark of 20%.", "Against 26 measured adsorption energies of metal atoms, nearly all on metals, r²SCAN+rVV10's median error is 26% (0.53 eV; always guessing the measured median gives 15%), and it binds too strongly in 21. That misses our mark of 10%.", "A harder search from other starts, begun on another potential, was made for 7 random cases of this sort (1 slower one had not ended, and may do worse). It changed none of 27 barriers by over 0.03 eV, and 1 more had a value in only one of the searches. Rearranged structures are only met by chance, and it met one over 0.1 eV below the usual search's lowest in none of those cases.", "In 4 random cases at steps, one more layer with a finer k-mesh and more vacuum changed barriers by a mean of 0.02 eV (4% of their mean size) and at most 0.05 eV, and adsorption energies by a mean of 0.01 eV (1% or less of their mean size) and at most 0.01 eV. It changed one case's Ehrlich–Schwoebel barriers by more, from +0.09 to -0.06 eV by a hop, and from -0.07 to -0.16 by exchange. Wider terraces weren't tried. "], "meanings": "An adsorption energy is from the clean slab and the free atom, and is negative where the atom binds. The terrace's hop runs along the step, between the first and second rows behind the edge's own. A barrier for descending counts from the lowest site at the brink, or from the terrace's if the brink has none. An Ehrlich–Schwoebel barrier is the descent's saddle less that of the terrace's hop. In an exchange the adatom takes the place of an atom of the edge, and pushes it out to the step's foot. Exchange on the terrace and along the foot isn't covered, though on some (100) faces it is the terrace's easier move.", "energies_eV": {"barrier for hopping on the terrace": {"RPBE": 0.092, "r²SCAN+rVV10": 0.033}, "barrier for hopping along the step's foot": {"RPBE": 0.347, "r²SCAN+rVV10": 0.168}, "barrier for descending by a hop": {"RPBE": 0.74, "r²SCAN+rVV10": 1.094}, "Ehrlich–Schwoebel barrier, by a hop": {"RPBE": 0.795, "r²SCAN+rVV10": 1.173}, "barrier for descending by exchange": {"RPBE": 0.149, "r²SCAN+rVV10": 0.183}, "Ehrlich–Schwoebel barrier, by exchange": {"RPBE": 0.204, "r²SCAN+rVV10": 0.261}, "energy at the step's foot, from the terrace": {"RPBE": -0.823, "r²SCAN+rVV10": -0.717}, "adsorption energy at the step's foot": {"RPBE": -5.031, "r²SCAN+rVV10": -5.724}}, "rates_per_second": {"about": "At 25, 100, 250 and 400 °C, for crossing one copy of that saddle from the site that its barrier counts from, by transition-state theory with no tunnelling or recrossing. Every method takes RPBE's prefactors, which treat the adatom alone, on a held slab, as a quantum harmonic oscillator. The prefactors haven't been checked against measurements, and an error of 0.1 eV in a barrier changes a rate 49-fold at 25 °C and 5.6-fold at 400 °C.", "hopping on the terrace": {"prefactor": "1.9e12, 1.9e12, 1.9e12, 1.9e12 (from vibrations of 2.5, 2.6 and 5.7 THz at the site, and 3.4 and 5.7 THz across the saddle)", "RPBE": "5.4e10, 1.1e11, 2.5e11, 4.0e11", "r²SCAN+rVV10": "5.4e11, 6.9e11, 9.3e11, 1.1e12"}, "hopping along the step's foot": {"prefactor": "2.9e12, 2.9e12, 2.9e12, 2.9e12 (from vibrations of 2.8, 3.4 and 5.0 THz at the site, and 3.2 and 5.3 THz across the saddle)", "note": "The barrier is under 3 kT from 400 °C in r²SCAN+rVV10. The motion is then no longer by separate hops, and the rate is only a scale.", "RPBE": "3.9e6, 5.9e7, 1.3e9, 7.2e9", "r²SCAN+rVV10": "4.1e9, 1.5e10, 6.9e10, 1.6e11"}, "descending by a hop": {"prefactor": "1.8e12, 1.8e12, 1.8e12, 1.8e12 (from vibrations of 2.3, 2.6 and 5.7 THz at the site, and 3.3 and 5.5 THz across the saddle)", "RPBE": "5.7e-1, 1.9e2, 1.4e5, 5.3e6", "r²SCAN+rVV10": "5.9e-7, 3.1e-3, 5.3e1, 1.2e4"}, "descending by exchange": {"prefactor": "1.9e12, 1.9e12, 1.9e12, 1.9e12 (assumed to be that for hopping on the terrace, so these rates may be tenfold off or more)", "RPBE": "5.9e9, 1.9e10, 7.1e10, 1.5e11", "r²SCAN+rVV10": "1.6e9, 6.5e9, 3.3e10, 8.3e10"}}, "sites_and_saddles_in_RPBE": {"terrace site": {"nearest_neighbours_A": "1 Co at 2.36, 2 Co at 2.37", "distance_beyond_the_edge's_row_A": -2.87, "height_over_the_edge's_row_A": 1.9, "most_displaced_atom_of_the_slab": "Co, by 0.08 Å", "adatom's_Bader_charge_e": -0.12, "adatom's_Hirshfeld_moment_muB_along_the_top_layer's": 2.14, "change_in_the_work_function_eV": -0.24, "atoms_around_the_adatom_A": "Ru 0.00 0.00 0.00; Co 0.00 -1.06 -2.11; Co 1.31 1.16 -1.60; Co -1.31 1.16 -1.60; Co 2.51 -0.98 -2.08; Co -2.51 -0.98 -2.08; Co 0.00 3.19 -1.20; Co 0.00 0.87 -3.70"}, "saddle on the terrace": {"energy_over_the_terrace_site_eV": 0.092, "nearest_neighbours_A": "2 Co at 2.32, 1 Co at 2.59", "distance_beyond_the_edge's_row_A": -3.28, "height_over_the_edge's_row_A": 1.88, "most_displaced_atom_of_the_slab": "Co, by 0.16 Å", "adatom's_Bader_charge_e": -0.13, "adatom's_Hirshfeld_moment_muB_along_the_top_layer's": 2.14, "change_in_the_work_function_eV": -0.24, "adatom's_rough_share_of_the_motion_along_the_path": 0.87, "atoms_around_the_adatom_A": "Ru 0.00 0.00 0.00; Co -0.51 1.66 -1.53; Co 0.87 -0.67 -2.05; Co -1.67 -0.59 -1.88; Co 2.01 1.47 -1.43; Co -2.99 1.51 -1.51; Co -0.44 -2.73 -2.47; Co 0.80 1.27 -3.60; Co 0.79 3.66 -1.09; Co 3.34 -0.60 -1.99; Co -0.46 -0.85 -4.07; Co -1.72 1.25 -3.61"}, "site at the brink": {"energy_over_the_terrace_site_eV": 0.148, "nearest_neighbours_A": "1 Co at 2.37, 2 Co at 2.38", "distance_beyond_the_edge's_row_A": -1.25, "height_over_the_edge's_row_A": 1.87, "most_displaced_atom_of_the_slab": "Co, by 0.17 Å", "adatom's_Bader_charge_e": -0.16, "adatom's_Hirshfeld_moment_muB_along_the_top_layer's": 2.13, "change_in_the_work_function_eV": -0.22, "atoms_around_the_adatom_A": "Ru 0.00 0.00 0.00; Co 0.00 1.81 -1.54; Co -1.29 -0.48 -1.94; Co 1.30 -0.48 -1.94; Co -2.52 1.60 -1.48; Co 2.52 1.60 -1.48; Co 0.00 -2.57 -2.42; Co -1.26 1.42 -3.57; Co 1.26 1.42 -3.57; Co 0.00 -0.71 -4.04"}, "saddle of the descent by a hop": {"energy_over_the_terrace_site_eV": 0.887, "nearest_neighbours_A": "2 Co at 2.28", "distance_beyond_the_edge's_row_A": 0.83, "height_over_the_edge's_row_A": 1.66, "most_displaced_atom_of_the_slab": "Co, by 0.10 Å", "adatom's_Bader_charge_e": -0.06, "adatom's_Hirshfeld_moment_muB_along_the_top_layer's": 2.34, "change_in_the_work_function_eV": -0.22, "adatom's_rough_share_of_the_motion_along_the_path": 0.93, "atoms_around_the_adatom_A": "Ru 0.00 0.00 0.00; Co -1.33 -0.49 -1.78; Co 1.33 -0.49 -1.78; Co 0.00 -2.54 -2.18; Co 1.26 1.47 -3.28; Co -1.26 1.47 -3.28; Co 0.00 -0.66 -3.83; Co 3.77 -0.36 -1.81"}, "saddle of the descent by exchange": {"energy_over_the_terrace_site_eV": 0.296, "nearest_neighbours_A": "1 Co at 2.31, 1 Co at 2.36, 1 Co at 2.49, 1 Co at 2.60", "distance_beyond_the_edge's_row_A": -0.64, "height_over_the_edge's_row_A": 1.38, "most_displaced_atom_of_the_slab": "Co, by 1.11 Å, with its neighbours 1 Co at 2.21, 1 Ru at 2.31, 1 Co at 2.36, 1 Co at 2.54 Å", "adatom's_Bader_charge_e": -0.24, "adatom's_Hirshfeld_moment_muB_along_the_top_layer's": 1.77, "change_in_the_work_function_eV": -0.11, "adatom's_rough_share_of_the_motion_along_the_path": 0.34, "atoms_around_the_adatom_A": "Ru 0.00 0.00 0.00; Co -0.73 1.91 -1.07; Co 1.07 -1.32 -1.64; Co -1.48 -1.20 -1.60; Co 2.17 0.90 -1.12; Co -2.83 0.85 -1.14; Co 0.96 0.71 -3.14; Co -1.48 0.73 -3.18; Co -0.23 -3.31 -2.13; Co -0.24 -1.41 -3.72; Co 3.52 -1.20 -1.65; Co -0.15 2.95 -2.93"}, "site at the step's foot": {"energy_over_the_terrace_site_eV": -0.823, "nearest_neighbours_A": "2 Co at 2.44, 2 Co at 2.50, 1 Co at 2.52", "distance_beyond_the_edge's_row_A": 2.17, "height_over_the_edge's_row_A": 0.05, "most_displaced_atom_of_the_slab": "Co, by 0.05 Å", "adatom's_Bader_charge_e": -0.19, "adatom's_Hirshfeld_moment_muB_along_the_top_layer's": 1.76, "change_in_the_work_function_eV": -0.07, "atoms_around_the_adatom_A": "Ru 0.00 0.00 0.00; Co -1.30 -0.20 -2.06; Co 1.31 -0.20 -2.05; Co -1.27 -2.09 -0.51; Co 1.28 -2.09 -0.51; Co 0.00 1.95 -1.59; Co 0.00 -2.32 -2.58; Co -2.51 1.92 -1.62; Co 2.51 1.92 -1.62; Co 0.00 0.96 -3.86"}, "saddle along the step's foot": {"energy_over_the_terrace_site_eV": -0.476, "nearest_neighbours_A": "1 Co at 2.34, 1 Co at 2.48, 2 Co at 2.53", "distance_beyond_the_edge's_row_A": 2.55, "height_over_the_edge's_row_A": -0.03, "most_displaced_atom_of_the_slab": "Co, by 0.21 Å", "adatom's_Bader_charge_e": -0.14, "adatom's_Hirshfeld_moment_muB_along_the_top_layer's": 2.0, "change_in_the_work_function_eV": -0.1, "adatom's_rough_share_of_the_motion_along_the_path": 0.88, "atoms_around_the_adatom_A": "Ru 0.00 0.00 0.00; Co 0.00 -0.60 -2.26; Co 0.00 -2.42 -0.56; Co -1.27 1.53 -1.56; Co 1.27 1.53 -1.56; Co -2.51 -0.57 -1.99; Co 2.51 -0.57 -1.99; Co -2.50 -2.48 -0.52; Co 2.50 -2.48 -0.52; Co 0.00 3.64 -1.16; Co -1.26 -2.71 -2.60; Co 1.26 -2.71 -2.60; Co -1.28 0.59 -3.90; Co 1.28 0.59 -3.90"}}, "clean_surface": {"work_function_eV": {"RPBE": 4.43, "r²SCAN+rVV10": 4.72}, "largest_Hirshfeld_moment_of_an_atom_muB": {"RPBE": 1.9, "r²SCAN+rVV10": 2.0}}, "free_atom": {"moment_muB": {"RPBE": 4.0, "r²SCAN+rVV10": 4.0}}, "run_times": ["r²SCAN+rVV10 relaxation of a bulk metal in the DFT code (2 atoms): 14 s on 8 vCPUs (AMD EPYC).", "r²SCAN+rVV10 relaxation of a clean slab (108 atoms): 966 s on 16 vCPUs (AMD EPYC).", "RPBE relaxation of a bulk metal in the DFT code (2 atoms): 13 s on 8 vCPUs (AMD EPYC).", "RPBE relaxation of a clean slab, 2 runs (108 atoms): 85 to 356 s each on 16 vCPUs (AMD EPYC).", "search for sites and paths on the learned potential PET-OMat-S v1.0.0 (109 atoms): 420 s on 8 vCPUs (AMD EPYC).", "RPBE single points that steer the search in the DFT code, 6 runs (109 atoms): 106 to 604 s each on 16 vCPUs (AMD EPYC, Intel Xeon).", "search for sites and paths on the learned potential PET-OMat-S v1.0.0, corrected to the DFT points so far, 3 runs (109 atoms): 277 to 456 s each on 8 vCPUs (AMD EPYC, Intel Xeon).", "RPBE points that settle a minimum, and its search for lower states, in the DFT code, 6 runs (109 atoms): 338 to 1,227 s each on 16 vCPUs (AMD EPYC, Intel Xeon).", "RPBE points that settle a saddle, and its search for lower states, in the DFT code, 4 runs (109 atoms): 497 to 2,118 s each on 16 vCPUs (AMD EPYC).", "RPBE single point of a clean slab, with the search for lower states, in the DFT code (108 atoms): 339 s on 16 vCPUs (AMD EPYC).", "RPBE states of a free atom in the DFT code (1 atoms): 16 s on 8 vCPUs (AMD EPYC).", "RPBE single points for the adatom's vibrations in the DFT code, 6 runs (109 atoms): 510 to 897 s each on 16 vCPUs (AMD EPYC).", "r²SCAN+rVV10 single point of a clean slab, with the search for lower states, in the DFT code (108 atoms): 1,022 s on 16 vCPUs (AMD EPYC).", "r²SCAN+rVV10 states of a free atom in the DFT code (1 atoms): 43 s on 8 vCPUs (AMD EPYC).", "r²SCAN+rVV10 points that settle a minimum, and its search for lower states, in the DFT code, 3 runs (109 atoms): 535 to 2,139 s each on 32 vCPUs (AMD EPYC, Intel Xeon).", "r²SCAN+rVV10 points that settle a saddle, and its search for lower states, in the DFT code, 4 runs (109 atoms): 855 to 1,494 s each on 32 vCPUs (AMD EPYC)."]}